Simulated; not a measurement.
{"formula": "C6H14N2O9", "space_group": "C2/c", "property": "Bader charges", "method": {"name": "r²SCAN+rVV10, with Bader's analysis of the density", "program": "our DFT code", "known_error": "In our tests on over 100 crystals, our DFT code's and VASP's mean charges of an element differed by 0.01 e in the median, and by about 0.3 e at most, in perchlorates, where our DFT code's match a calculation with all the electrons."}, "notes": ["Sites are numbered by element in the order of the structure's list, and are given only where an element's atoms differ by 0.05 e or more.", "A Bader charge is not an oxidation state: in a salt it's usually smaller, and in an alloy it also counts how the atoms share the space.", "Our own script averages the atoms' charges, and gives any maximum of the density on a bond between two like atoms of a non-metal or metalloid to those atoms.", "The remaining notes are on the crystal's structure and ground state.", "In a crystal of molecules, the gap in r²SCAN+rVV10 was typically 35 to 45% narrower than by G₀W₀ in our tests."], "values": {"mean_charges_e": {"C": 1.26, "H": 0.43, "O": -1.25, "N": -1.18}, "charges_of_unlike_sites_e": {"C1": 1.77, "C2": 1.71, "C3": 0.31, "H1": 0.64, "H2": 0.53, "H3": 0.51, "H4": 0.66, "H5": 0.51, "H6": 0.07, "H7": 0.09}, "mean_basin_volumes_Å3": {"C": 6.2, "H": 3.2, "O": 17.4, "N": 12.9}}, "structure": {"cell": {"a": 17.284, "b": 5.665, "c": 13.9, "beta": 127.36}, "sites": [["C", "8f", 0.1082, 0.0401, 0.15], ["C", "8f", 0.1128, 0.2084, 0.6071], ["C", "8f", 0.2156, 0.3533, 0.9687], ["H", "8f", 0.0407, 0.273, 0.2412], ["H", "8f", 0.0668, 0.409, 0.8525], ["H", "8f", 0.1025, 0.147, 0.8343], ["H", "8f", 0.1069, 0.4588, 0.1342], ["H", "8f", 0.1027, 0.1913, 0.9562], ["H", "8f", 0.2251, 0.4398, 0.9064], ["H", "8f", 0.226, 0.4834, 0.0334], ["O", "4e", 0, 0.3781, 0.25], ["O", "8f", 0.1041, 0.055, 0.2364], ["O", "8f", 0.1059, 0.3784, 0.666], ["O", "8f", 0.1086, 0.2096, 0.092], ["O", "8f", 0.1213, 0.2335, 0.5272], ["N", "8f", 0.1142, 0.2666, 0.8982]], "relaxed_in": "r²SCAN+rVV10", "starting_structure": "a measured one from the Crystallography Open Database"}, "ground_state": {"method": "r²SCAN+rVV10", "program": "our DFT code", "energy_above_hull_meV_per_atom": 101, "magnetic_order": "none"}, "notes_on_the_results": {"notes": ["The basins leave out 2% of the cell, where the density is under 0.001 electrons per bohr³."]}, "run_times": {"this_property": ["Our DFT code, r²SCAN+rVV10 single point with Bader charges (62 atoms, 81 k-points): 23 s on 16 vCPUs (AMD EPYC)."]}}